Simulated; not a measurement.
{"formula": "Y6MnSb2", "space_group": "P-62m", "property": "Mössbauer parameters", "of": {"nucleus": "121Sb"}, "method": {"name": "r²SCAN+rVV10", "program": "dft", "known_error": "These runs use the DFT code's usual PAW data, as the ground state did."}, "notes": ["The parameters are for atoms at rest. Velocities are for the γ ray of 37.13 keV. The coupling is eQVzz, for the ground level's tabulated quadrupole moment Q of −543 mb (Stone, IAEA, INDC(NDS)-0833, 2021).", "The hyperfine field rests on the calculated magnetic order, leaves out its orbital and dipolar parts, and isn't given as a value. At Sb in Pd₂MnSb it was 15% too large (Phys. Rev. C 13, OSTI 7362589).", "Spin–orbit coupling is left out, which can move the gradients at and beside Sb. In our tests it moved some heavy elements' by next to nothing, and Bi's in Bi₂Se₃ by over half.", "The gradients are those of the magnetic state, whose order, uneven filling of the orbitals or slight distortion can give a site a gradient or an asymmetry that the structure's symmetry forbids.", "The remaining notes are on the crystal's structure and ground state.", "r²SCAN+rVV10 can give a metal moments that are too large, or that the real one lacks, and can choose the wrong order."], "values": {"sites": {"Sb": {"isomer_shift_mm_per_s": 1.79, "quadrupole_coupling_mm_per_s": -0.48, "Vzz_1e21_V_per_m2": 1.11, "asymmetry": 0, "Vzz_axis": "along c", "contact_hyperfine_field_T": null}}}, "structure": {"cell": {"a": 8.151, "c": 4.367}, "sites": [["Y", "3f", 0.4065, 0, 0], ["Y", "3g", 0.7585, 0, 0.5], ["Mn", "1a", 0, 0, 0], ["Sb", "2d", "1/3", "2/3", 0.5]], "relaxed_in": "r²SCAN+rVV10", "starting_structure": "a calculated one from the Open Quantum Materials Database"}, "ground_state": {"method": "r²SCAN+rVV10", "program": "dft", "energy_above_hull_meV_per_atom": 0, "magnetic_order": "ferrimagnetic"}, "notes_on_the_results": {"notes": ["At Sb the calculation gives a contact hyperfine field of +5.6 T, counted as positive along the crystal's net spin moment.", "By Löwdin's projections in the DFT code, Sb's valence shell holds 1.51 s and 3.99 p electrons, of which the p orbital along the axis of Vzz holds 1.33 electrons, and the two across it 1.33 each on average. These counts move charge from anions to cations, so they compare only between sites with like neighbours, and to about 0.03 electron. In our tests an imbalance of under 0.2 electron followed the gradient poorly. In a few test crystals an s electron was worth about −19 mm/s of shift, and a p electron +1.", "The isomer shift is against InSb, from the density at the nucleus by a straight line that is fitted to the measured shifts of 16 sites. How well it ranks similar crystals hasn't been tested."]}, "run_times": {"this_property": ["r²SCAN+rVV10 single point with electric field gradients (9 atoms, 1,900 k-points, spin-polarised): 9.2 min on 4 vCPUs (Intel Xeon).", "r²SCAN+rVV10 single point with electric field gradients on a coarser k-mesh as a check (9 atoms, 960 k-points, spin-polarised): 6.4 min on 4 vCPUs (Intel Xeon).", "r²SCAN+rVV10 single point (9 atoms, 396 k-points, spin-polarised): 53 s on 16 vCPUs (AMD EPYC).", "Together these used 76 vCPU-minutes."]}}